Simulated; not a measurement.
{"formula": "La4CoZn2", "space_group": "P2_1/m", "property": "Bader charges", "method": {"name": "r²SCAN, with Bader's analysis of the density", "program": "our DFT code", "known_error": "In our tests on over 100 crystals, our DFT code's and VASP's mean charges of an element differed by 0.01 e in the median, and by about 0.3 e at most, in perchlorates, where our DFT code's match a calculation with all the electrons."}, "notes": ["Sites are numbered by element in the order of the structure's list, and are given only where an element's atoms differ by 0.05 e or more.", "A Bader charge is not an oxidation state: in a salt it's usually smaller, and in an alloy it also counts how the atoms share the space.", "Our own script averages the atoms' charges, and gives any maximum of the density on a bond between two like atoms of a non-metal or metalloid to those atoms.", "Electrons between the atoms, as in an electride, count as an atom's unless the density has a maximum there.", "The remaining notes are on the crystal's structure and ground state.", "r²SCAN puts the magnetic metals Cr, Fe and Co too low in energy beside many of their compounds, so one that has been made can seem unstable, most of all where that element is among its competing phases."], "structure": {"cell": {"a": 7.095, "b": 7.045, "c": 8.454, "beta": 114.8}, "sites": [["La", "2e", 0.1842, 0.25, 0.0979], ["La", "2e", 0.7714, 0.25, 0.6458], ["La", "4f", 0.3468, 0.0182, 0.7227], ["Co", "2e", 0.4026, 0.25, 0.3906], ["Zn", "2e", 0.0446, 0.25, 0.3909], ["Zn", "2e", 0.7189, 0.25, 0.0113]], "relaxed_in": "r²SCAN", "starting_structure": "a calculated one from the Alexandria database"}, "values": {"mean_charges_e": {"La": 0.92, "Co": -1.29, "Zn": -1.2}, "charges_of_unlike_sites_e": {"La1": 0.84, "La2": 0.95, "La3": 0.95, "Zn1": -0.96, "Zn2": -1.44}, "mean_basin_volumes_Å3": {"La": 27.8, "Co": 22.0, "Zn": 29.4}}, "ground_state": {"method": "r²SCAN", "program": "our DFT code", "energy_above_hull_meV_per_atom": 67, "magnetic_order": "none"}, "run_times": {"this_property": ["Our DFT code, r²SCAN single point with Bader charges (14 atoms, 252 k-points): 31 s on 16 vCPUs (AMD EPYC)."]}}